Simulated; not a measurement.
{"formula": "Sc2IrPtGa4", "space_group": "Amm2", "property": "relaxed structure and formation energy", "method": {"name": "r²SCAN", "program": "dft", "known_error": "On alloys and other crystals with few anions or none in our tests, it missed measured formation enthalpies by 0.05 eV per atom and volumes by 1.5% on average. Its competing phases and elements may have used any of our builds. Put on one zero, their energies agreed within 0.13 meV per atom in nine of ten, but about one magnetic run in fifty ended in another state."}, "notes": ["A learned potential took the relaxation's first steps, and DFT finished it. No distortion of lower symmetry was looked for, except any that an order of spins or orbitals brings, so the crystal may be unstable against one.", "The values with spin–orbit coupling rest on a further run, with no atom moved. All the others leave it out.", "The hull is built from a list of measured and predicted phases of these elements, in the same method. Most of those were relaxed by a learned potential and then loosely by DFT, which in a few left the potential's cell as it was.", "In our tests the cohesive energies of 22 transition metals missed by 0.4 eV per atom on average, and a compound carries its elements' errors in proportion.", "The states at the Fermi level are averaged over about 0.1 eV.", "A label such as Sc1 counts that element's sites, in the structure's order.", "The formation energy is relative to hcp Sc (ferromagnetic in r²SCAN, unlike the real metal; the moments lower that metal by about 40 meV per Sc atom), fcc Ir, fcc Pt and α-Ga.", "Our list of phases has no other structure of this formula, so none was compared."], "values": {"formation_energy_eV_per_atom": -0.875, "energy_above_hull_meV_per_atom": 12, "cohesive_energy_eV_per_atom": 4.9, "band_gap_eV": 0.0, "states_at_fermi_level_per_eV_per_atom": 0.49, "unenhanced_sommerfeld_coefficient_mJ_per_K2_per_mol_of_atoms": 1.15, "density_g_per_cm3": 9.35, "volume_Å3_per_atom": 16.79, "magnetic_order": "none", "formation_energy_with_spin_orbit_eV_per_atom": -0.869, "band_gap_with_spin_orbit_eV": 0.0, "states_at_fermi_level_with_spin_orbit_per_eV_per_atom": 0.49, "dimensions_of_bonding": 3, "is_polar": true, "nearest_neighbours_Å": {"Ir–Ga": 2.53, "Pt–Ga": 2.55, "Sc–Ir": 2.8, "Sc–Pt": 2.8}, "neighbours": {"Sc1": "3 Ir (1 at 2.80 and 2 at 2.94 Å), 10 Ga (4 at 2.91, 2 at 3.08 and 4 at 3.23 Å), 2 Pt at 3.50 Å and 2 Sc at 3.67 Å", "Sc2": "3 Pt (1 at 2.80 and 2 at 2.94 Å), 10 Ga (4 at 2.92, 2 at 3.07 and 4 at 3.24 Å), 2 Ir at 3.50 Å and 2 Sc at 3.67 Å", "Ir": "6 Ga (2 at 2.53 and 4 at 2.58 Å) and 3 Sc (1 at 2.80 and 2 at 2.94 Å)", "Pt": "6 Ga (2 at 2.55 and 4 at 2.58 Å) and 3 Sc (1 at 2.80 and 2 at 2.94 Å)", "Ga1": "1 Pt at 2.55 Å, 2 Ir at 2.58 Å, 2 Ga at 2.62 Å and 5 Sc (2 at 2.92, 1 at 3.08 and 2 at 3.23 Å) [2 more Ga at 3.20 Å]", "Ga2": "1 Ir at 2.53 Å, 2 Pt at 2.58 Å, 2 Ga at 2.62 and 2.65 Å and 5 Sc (2 at 2.91, 1 at 3.07 and 2 at 3.24 Å) [2 more Ga at 3.20 Å]"}, "lowest_mixture_of_other_formulas": [{"formula": "ScPtGa2", "space_group": "Cmcm", "share_of_atoms": 0.5, "formation_energy_eV_per_atom": -0.954, "structure_is_by_analogy": true}, {"formula": "Sc6Ir5Ga7", "space_group": "P6_3/mcm", "share_of_atoms": 0.281, "formation_energy_eV_per_atom": -0.943, "structure_is_from": "OQMD"}, {"formula": "Sc2Ir3Ga9", "space_group": "Cmcm", "share_of_atoms": 0.219, "formation_energy_eV_per_atom": -0.663, "structure_is_by_analogy": true}], "energy_above_that_mixture_meV_per_atom": 12}, "structure": {"cell": {"a": 6.586, "b": 4.2, "c": 9.714}, "sites": [["Sc", "2a", 0, 0, 0], ["Sc", "2b", 0.5, 0, 0.167], ["Ir", "2a", 0, 0, 0.2878], ["Pt", "2b", 0.5, 0, 0.879], ["Ga", "4c", 0.1989, 0, 0.7133], ["Ga", "4c", 0.2985, 0, 0.4522]], "relaxed_in": "r²SCAN", "before_relaxation": {"source": "a calculated one from the Open Quantum Materials Database", "space_group": "Amm2", "cell": {"a": 6.658, "b": 4.214, "c": 9.779}, "sites": [["Sc", "2a", 0, 0, 0], ["Sc", "2b", 0.5, 0, 0.1638], ["Ir", "2a", 0, 0, 0.2864], ["Pt", "2b", 0.5, 0, 0.8763], ["Ga", "4c", 0.1998, 0, 0.7115], ["Ga", "4c", 0.2977, 0, 0.4502]]}}, "notes_on_the_results": {"notes": ["The relaxed crystal is itself among the listed phases, one from OQMD.", "No lower state came from starting with parallel or opposed spins."]}, "run_times": {"relaxation_and_ground_state": ["The learned potential PET-MAD, first guess at the structure, which DFT may not use (8 atoms): 18 s on 4 vCPUs (AMD EPYC).", "r²SCAN single point (8 atoms, 72 k-points, spin-polarised): 15 s on 4 vCPUs (AMD EPYC).", "r²SCAN relaxation (8 atoms, 288 k-points, 6 steps): 15 s on 16 vCPUs (AMD EPYC).", "r²SCAN single point, 7 runs (8 atoms): from 12 s (240 k-points, light settings) to 29 s (750 k-points) on 4 vCPUs (AMD EPYC), summing to 2.3 min.", "r²SCAN single point, 4 runs (16 atoms, spin-polarised, light settings): from 17 s (120 k-points) to 30 s (144 k-points) on 16 vCPUs (AMD EPYC), summing to 84 s.", "r²SCAN single point with band energies (8 atoms, 320 k-points, bands at 286 k-points): 14 s on 16 vCPUs (AMD EPYC).", "r²SCAN single point with density of states (8 atoms, 162 k-points, 1,296-point k-mesh for the density of states): 12 s on 16 vCPUs (AMD EPYC).", "r²SCAN+SOC single point with density of states (8 atoms, 162 k-points, 1,296-point k-mesh for the density of states): 36 s on 16 vCPUs (AMD EPYC).", "Together these used 54 vCPU-minutes."]}}